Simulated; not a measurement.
{"material": "LuGe2", "structure_type": "space group Cmcm", "space_group": "Cmcm (63)", "method": "Plane-wave PAW DFT, on a perfect, fully ordered crystal. r²SCAN, PBEsol and RPBE each relaxed it at 0 K within its space group, and searched its primitive cell for a lower electronic or magnetic state. Each keeps its own lattice. The main method is r²SCAN, whose lattice and moments any further method takes, with no such search. Spin–orbit coupling is left out unless it's named. The linearised Boltzmann equation was solved with harmonic phonons and their couplings from density-functional perturbation theory. It leaves out thermal expansion, anharmonicity, defects, and scattering by other electrons or by spins. A mean resistivity is that of the mean conductivity. A mean free path is the Fermi surface's ρλ over the resistivity, unless it's weighted by the current.", "lab_check": "This method missed its lab check. At room temperature the main method differed from the measured phonon-limited resistivities of 10 compounds by a factor of 1.6 on average (7 too low). Studies of one compound can differ by 70%. It differed from 16 less certain values, most of which include defects' resistance, by a factor of 1.9 on average (15 too low).", "conventional_cell_by_method": {"r²SCAN": {"a_A": 3.9479, "b_A": 15.8008, "c_A": 3.8399}, "PBEsol": {"a_A": 3.9572, "b_A": 15.2164, "c_A": 3.8367}, "RPBE": {"a_A": 4.0576, "b_A": 15.785, "c_A": 3.9185}}, "primitive_cell_in_r²SCAN": {"vectors_A": [[1.9739, -7.9004, 0.0], [1.9739, 7.9004, 0.0], [0.0, 0.0, 3.8399]], "fractional_sites": [["Lu", 0.8951, 0.1049, 0.25], ["Lu", 0.1049, 0.8951, 0.75], ["Ge", 0.5521, 0.4479, 0.25], ["Ge", 0.4479, 0.5521, 0.75], ["Ge", 0.2528, 0.7472, 0.25], ["Ge", 0.7472, 0.2528, 0.75]]}, "by_method": {"r²SCAN": {"resistivity_uohm_cm": {"295 K": {"along a": 22.1, "along b": 46.1, "along c": 16.5, "mean": 23.5}, "373 K": {"along a": 28.2, "along b": 58.8, "along c": 21.0, "mean": 30.0}, "673 K": {"along a": 50.8, "along b": 107.0, "along c": 38.3, "mean": 54.4}}, "at_295_K": {"mean_free_path_nm": {"along a": 5.5, "along b": 4.97, "along c": 5.73}, "current_weighted_mean_free_path_nm": {"along a": 5.87, "along b": 5.38, "along c": 6.06}}, "on_the_0_K_Fermi_surface": {"electron_phonon_coupling": 0.634, "transport_coupling": {"along a": 0.742, "along b": 0.638, "along c": 0.716}, "log_mean_phonon_meV": 13.4, "squared_plasma_energy_eV2": {"along a": 36.8, "along b": 15.5, "along c": 48.0}}}, "PBEsol": {"resistivity_uohm_cm": {"295 K": {"along a": 19.4, "along b": 28.1, "along c": 13.3, "mean": 18.4}, "373 K": {"along a": 24.7, "along b": 36.0, "along c": 17.0, "mean": 23.6}, "673 K": {"along a": 44.5, "along b": 66.1, "along c": 31.1, "mean": 43.0}}, "at_295_K": {"mean_free_path_nm": {"along a": 6.84, "along b": 6.66, "along c": 7.14}, "current_weighted_mean_free_path_nm": {"along a": 7.31, "along b": 7.14, "along c": 7.5}}, "on_the_0_K_Fermi_surface": {"electron_phonon_coupling": 0.499, "transport_coupling": {"along a": 0.555, "along b": 0.499, "along c": 0.54}, "log_mean_phonon_meV": 13.8, "squared_plasma_energy_eV2": {"along a": 32.0, "along b": 20.4, "along c": 46.1}}}, "RPBE": {"resistivity_uohm_cm": {"295 K": {"along a": 24.3, "along b": 38.2, "along c": 16.6, "mean": 23.5}, "373 K": {"along a": 30.9, "along b": 48.8, "along c": 21.2, "mean": 30.0}, "673 K": {"along a": 55.8, "along b": 90.0, "along c": 39.1, "mean": 55.0}}, "at_295_K": {"mean_free_path_nm": {"along a": 5.49, "along b": 5.36, "along c": 5.75}, "current_weighted_mean_free_path_nm": {"along a": 5.83, "along b": 5.71, "along c": 6.02}}, "on_the_0_K_Fermi_surface": {"electron_phonon_coupling": 0.596, "transport_coupling": {"along a": 0.695, "along b": 0.587, "along c": 0.663}, "log_mean_phonon_meV": 12.4, "squared_plasma_energy_eV2": {"along a": 31.9, "along b": 17.7, "along c": 45.2}}}, "r²SCAN with spin–orbit coupling": {"resistivity_uohm_cm": {"295 K": {"along a": 22.6, "along b": 47.1, "along c": 16.7, "mean": 23.9}, "373 K": {"along a": 28.8, "along b": 60.1, "along c": 21.3, "mean": 30.5}, "673 K": {"along a": 52.0, "along b": 109.0, "along c": 38.9, "mean": 55.4}}, "at_295_K": {"mean_free_path_nm": {"along a": 5.43, "along b": 4.91, "along c": 5.7}, "current_weighted_mean_free_path_nm": {"along a": 5.8, "along b": 5.33, "along c": 6.02}}, "on_the_0_K_Fermi_surface": {"electron_phonon_coupling": 0.636, "transport_coupling": {"along a": 0.743, "along b": 0.64, "along c": 0.715}, "log_mean_phonon_meV": 13.4, "squared_plasma_energy_eV2": {"along a": 36.1, "along b": 15.2, "along c": 47.2}}}}, "mean_resistivity_at_295_K": {"range_across_methods_as_percent_of_their_mean": 24.0, "over_copper's_in_the_same_functional": {"r²SCAN": 14.2, "PBEsol": 11.4, "RPBE": 12.6, "r²SCAN with spin–orbit coupling": 14.4}}, "convergence_in_r²SCAN_at_295_K": {"meshes": {"electrons": [16, 16, 16], "phonons": [4, 4, 4], "scattering": [16, 16, 16]}, "compared_with": {"electrons": [24, 24, 24], "phonons": [6, 6, 6], "scattering": [24, 24, 24]}, "largest_change_of_the_resistivity_along_an_axis_percent": 0.4}, "run_times": ["r²SCAN relaxation of the crystal, with a search for lower electronic states, in the DFT code (6 atoms): 260 s on 32 vCPUs (AMD EPYC 9755).", "PBEsol relaxation of the crystal, with a search for lower electronic states, in the DFT code (6 atoms): 196 s on 32 vCPUs (Intel Xeon).", "RPBE relaxation of the crystal, with a search for lower electronic states, in the DFT code (6 atoms): 101 s on 32 vCPUs (AMD EPYC).", "r²SCAN phonons and phonon-limited resistivity, in the DFT code, 3 runs (6 atoms): 206 to 1,293 s each on one H100.", "PBEsol phonons and phonon-limited resistivity, in the DFT code (6 atoms): 1,652 s on 32 vCPUs (Intel Xeon).", "RPBE phonons and phonon-limited resistivity, in the DFT code, 2 runs (6 atoms): 113 to 126 s each on one H100.", "r²SCAN with spin–orbit coupling phonons and phonon-limited resistivity, in the DFT code, 2 runs (6 atoms): 1,120 to 1,168 s each on one H100.", "PBEsol phonons and phonon-limited resistivity, in the DFT code (6 atoms): 137 s on one H100."]}